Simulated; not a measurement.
{"formula": "FeSeS", "space_group": "Pmn2_1", "property": "band gap", "method": {"name": "HSE06, without phonons or spin–orbit coupling, but for the values that name the coupling", "program": "dft", "known_error": "In our tests on eight compounds of Cr, Fe, Co or Ni without moments, HSE06's gap was always wider than the measured one, by 0.5 to 2.3 eV, about as much as it lay above plain r²SCAN's."}, "notes": ["If this gap lies between the filled and the empty d levels of Fe, HSE06 may overstate it, since in pyrite it sets such levels over 1 eV farther apart than GW does (Zhang and Jiang, 2021, Front. Chem. 9, 747972).", "HSE06's band edges were sought on its k-mesh, at points where the ground state's bands lie at or near their edges, and where its own levels pointed to a narrower gap. So a place that symmetry doesn't fix is usually taken from those bands, and is only rough.", "Coordinates of k are in the reciprocal axes of the conventional cell."], "values": {"band_gap_eV": 1.87, "gap_type": "indirect", "valence_top_at": "near k = (0, 0.4, 0)", "conduction_bottom_at": "near k = (0, 0, 0.38)", "least_direct_gap_eV": 2.3, "least_direct_gap_at": "near k = (0, 0.4, 0)", "band_gap_with_spin_orbit_eV": 1.85}, "structure": {"cell": {"a": 3.482, "b": 4.615, "c": 5.583}, "sites": [["Fe", "2a", 0, 0.2353, 0], ["Se", "2a", 0, 0.4583, 0.3757], ["S", "2a", 0, 0.0419, 0.6297]], "relaxed_in": "r²SCAN", "starting_structure": "a calculated one from the Open Quantum Materials Database"}, "ground_state": {"method": "r²SCAN", "program": "dft", "energy_above_hull_meV_per_atom": 33, "band_gap_eV": 1.0, "magnetic_order": "none"}, "notes_on_the_results": {"notes": ["The gap with spin–orbit coupling is HSE06's, less the 0.02 eV that the coupling takes from the gap in r²SCAN on this structure.", "The remaining notes are on the crystal's structure and ground state.", "Another structure of this formula, one from Alexandria in space group P2_1/c, lies 7 meV per atom below the crystal."]}, "run_times": {"this_property": ["HSE06 single point with band energies (6 atoms, 192 k-points, bands at 8 k-points): 22 s on 16 vCPUs (AMD EPYC).", "r²SCAN+SOC single point with band energies (6 atoms, 96 k-points, with a search for the band edges over many further k-points): 26 s on 16 vCPUs (Intel Xeon).", "Together these used 13 vCPU-minutes.", "Of these, the runs added for a study of the band edges with spin–orbit coupling (methods run: r²SCAN+SOC) used 6.9 vCPU-minutes.", "A calculation may also rest on runs that weren't added for it."]}}